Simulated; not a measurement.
{"material": "Hf0.5Zr0.5O2 with Lu on 12.5% of the cation sites and compensating vacancies on 3.12% of the O sites, stress-free", "wanted": "its permittivity, stiffness and piezoelectric constants", "series": ["Hf0.5Zr0.5O2 with 4 X on cation sites and 2 anion vacancies, in a cell of 32 formula units, stress-free: the element X changes", "Hf0.5Zr0.5O2 with 2n Lu on cation sites and n anion vacancies, in a cell of 32 formula units, stress-free: the number n changes", "Fluorite oxides with 4 Lu on cation sites and 2 anion vacancies, in a cell of 32 formula units, stress-free: the host changes"], "method": "Plane-wave PAW DFT in our DFT code, at 0 K, in a neutral periodic cell of 32 formula units, Hf14Zr14Lu4O62, with a smooth cutoff centred at 570 eV (510 in HSE06). Structures were searched with the learned potential PET-MAD, and relaxed on the forces of r²SCAN+rVV10. The cations are in one fixed quasi-random arrangement. Vacancies and guest anions are on the lowest sites that a search of each stress-free phase found. The search for the tetragonal phase leans against forms in which Hf and Zr lose their eighth bond, so such a form can lie lower. The cell's edges are relaxed and its angles held, but for the monoclinic one. Values in r²SCAN, PBEsol, LDA and HSE06 are each relaxed again in that functional, on its own lattice. Gaps are between the last filled and the first empty level on four k-points that include Γ, after a search for lower electronic states. Optical permittivities and Born charges are by perturbation theory, on k-points that our DFT code refines. The ions' harmonic response, the stiffness and the Berry phases are by finite differences on the k-point (¼, ¼, ¼), and in HSE06 on those four points.", "definitions": "Permittivities are relative and at fixed strain, stiffnesses are at fixed field, and piezoelectric constants are the proper ones. All are those of one domain, with no part from moving walls, hopping defects or a change of phase. Axes 1, 2 and 3 are x, y and z, which lie along or near each cell's a, b and c. In the polar phase a is the long axis, and c points along the polarisation as counted from the fluorite structure. The tetragonal phase has a cell like the fluorite's, and its fourfold axis is that of its largest shift, which is usually a. d33f is along c, with the plane across it clamped. A mean is a third of the trace. The effective polar frequency is that at which one vibration with all the Born charges' strength would give the ions' part of the permittivity. The shifts are means along axis 3, for a field or a strain along it, and linearity is tested only there. Coordinations are Hoppe's effective ones.", "known_errors": ["Mean errors of r²SCAN+rVV10 against measurements at room temperature, with marks that were set beforehand: monoclinic and polar fluorites' static permittivity, 17% on 4 values (mark 25%); bulk yttria-stabilised zirconia's static permittivity, 21% on 4 values (mark 20%) and 44% on 1 change with doping, which misses; doped tetragonal and cubic films' static permittivity, 41% on 6 values (mark 25%), which misses; yttria-stabilised zirconia's optical permittivity, 9% on 1 value (mark 10%).", "For HfO2 and its alloys alone, the sizes were off by these amounts: static permittivity −31 to +145% (8 values).", "For ZrO2 and its alloys alone, the sizes were off by these amounts: static permittivity −11 to +27% (6 values); optical permittivity +9% (1 value).", "Laboratories differ by up to about half on these permittivities. Stiffnesses, piezoelectric constants, strained films and uncompensated vacancies weren't checked against measurements.", "Against denser k-meshes, in one or two doped cells, the semilocal permittivities, stiffnesses and e33 moved by 0.2% at most, and the shears' e by under 2%, but the one k-point splits tetragonal HfO2's two equal principal values by up to 6%.", "In 16 polar cells VASP, along our DFT code's patterns of shifts, differed on average by 2.9% in the ions' part of ε33, 3.7% in e33 and 0.6% in C33.", "In 3 doped hafnias, the standard deviation between two or three quasi-random arrangements was 0 to 2% in the monoclinic phase's mean static permittivity, 1 to 5% in the polar one's, 18 to 39% in the tetragonal one's and 7 to 43% in e33.", "In 5 doped zirconias, the standard deviation between two or three quasi-random arrangements was 0 to 1% in the monoclinic phase's mean static permittivity, 1 to 10% in the polar one's, 2 to 7% in the tetragonal one's and 3 to 32% in e33."], "doubts": ["Some of these results are doubtful; see the notes after them."], "phases": {"polar orthorhombic (Pca2₁)": {"mean_static_permittivity": {"r²SCAN+rVV10": 24.1, "r²SCAN": 24.7, "PBEsol": 25.8, "LDA": 24.9, "HSE06": 24.0}, "static_permittivity_11_22_33": {"r²SCAN+rVV10": [20.2, 23.9, 28.3], "r²SCAN": [20.5, 24.6, 28.8], "PBEsol": [21.5, 25.8, 30.1], "LDA": [20.7, 24.8, 29.3], "HSE06": [19.9, 23.7, 28.4]}, "mean_optical_permittivity": {"r²SCAN+rVV10": 4.74, "r²SCAN": 4.72, "PBEsol": 5.16, "LDA": 5.17, "HSE06": 4.41}, "e33_C_per_m2": {"r²SCAN+rVV10": -0.65, "r²SCAN": -0.47, "PBEsol": -0.55, "LDA": -0.71, "HSE06": -0.38}, "e31_C_per_m2": {"r²SCAN+rVV10": 0.12, "r²SCAN": -0.14, "PBEsol": 0.27, "LDA": 0.66, "HSE06": -0.09}, "e32_C_per_m2": {"r²SCAN+rVV10": -1.11, "r²SCAN": -1.05, "PBEsol": -0.99, "LDA": -1.01, "HSE06": -0.95}, "e15_C_per_m2": {"r²SCAN+rVV10": 0.22, "r²SCAN": 0.16, "PBEsol": 0.24, "LDA": 0.31, "HSE06": 0.17}, "e24_C_per_m2": {"r²SCAN+rVV10": 0.76, "r²SCAN": 0.72, "PBEsol": 0.79, "LDA": 0.94, "HSE06": 0.66}, "d33_pm_per_V": {"r²SCAN+rVV10": -1.1, "r²SCAN": -0.4, "PBEsol": -1.1, "LDA": -1.8, "HSE06": -0.2}, "d31_pm_per_V": {"r²SCAN+rVV10": 2.5, "r²SCAN": 1.4, "PBEsol": 3.1, "LDA": 4.6, "HSE06": 1.5}, "d32_pm_per_V": {"r²SCAN+rVV10": -3.5, "r²SCAN": -3.2, "PBEsol": -3.5, "LDA": -3.8, "HSE06": -2.9}, "d15_pm_per_V": {"r²SCAN+rVV10": 3.6, "r²SCAN": 2.9, "PBEsol": 4.3, "LDA": 4.9, "HSE06": 3.1}, "d24_pm_per_V": {"r²SCAN+rVV10": 10.4, "r²SCAN": 9.9, "PBEsol": 11.6, "LDA": 14.7, "HSE06": 8.9}, "d33f_pm_per_V": {"r²SCAN+rVV10": -1.53, "r²SCAN": -1.07, "PBEsol": -1.33, "LDA": -1.63, "HSE06": -0.77}, "C11_C22_C33_GPa": {"r²SCAN+rVV10": [346, 388, 393], "r²SCAN": [331, 383, 389], "PBEsol": [329, 372, 377], "LDA": [358, 398, 401], "HSE06": [323, 391, 395]}, "C23_C13_C12_GPa": {"r²SCAN+rVV10": [134, 118, 148], "r²SCAN": [130, 108, 138], "PBEsol": [130, 114, 141], "LDA": [142, 132, 160], "HSE06": [131, 101, 133]}, "C44_C55_C66_GPa": {"r²SCAN+rVV10": [74, 65, 100], "r²SCAN": [74, 59, 97], "PBEsol": [69, 59, 94], "LDA": [68, 68, 97], "HSE06": [75, 58, 97]}, "Hill_bulk_and_shear_moduli_GPa": {"r²SCAN+rVV10": [213, 93], "r²SCAN": [205, 91], "PBEsol": [205, 87], "LDA": [225, 91], "HSE06": [203, 91]}, "gap_eV": {"r²SCAN+rVV10": 4.18, "r²SCAN": 4.22, "PBEsol": 3.74, "LDA": 3.73, "HSE06": 5.38}, "lattice_constants_A": {"r²SCAN+rVV10": [5.243, 5.067, 5.112], "r²SCAN": [5.26, 5.079, 5.126], "PBEsol": [5.235, 5.062, 5.105], "LDA": [5.184, 5.025, 5.063], "HSE06": [5.253, 5.075, 5.121]}, "what_explains_them_in_r²SCAN+rVV10": {"volume_per_cation_site_A3": 33.95, "density_g_per_cm3": 8.358, "by_element": {"Lu": {"coordination": 6.7, "bond_A": 2.249, "bader_charge_e": 2.22, "mean_born_charge_e": 3.87, "shift_against_O_pm_per_MV_per_cm": 1.08, "shift_against_O_pm_per_percent_of_strain": -0.92}, "Hf": {"coordination": 6.5, "bond_A": 2.12, "bader_charge_e": 2.72, "mean_born_charge_e": 5.16, "shift_against_O_pm_per_MV_per_cm": 1.06, "shift_against_O_pm_per_percent_of_strain": -0.59}, "Zr": {"coordination": 6.6, "bond_A": 2.142, "bader_charge_e": 2.68, "mean_born_charge_e": 5.28, "shift_against_O_pm_per_MV_per_cm": 1.05, "shift_against_O_pm_per_percent_of_strain": -0.57}, "O": {"coordination": 3.4, "bond_A": 2.142, "bader_charge_e": -1.36, "mean_born_charge_e": -2.61}}, "largest_shear_stress_that_the_held_shape_leaves_GPa": 0.8, "anions'_mean_polar_shift_A": 0.235, "vacancies'_and_guest_anions'_sites": [{"what": "anion vacancy", "bonded_sites": ["Hf", "Lu", "Zr"], "nearest_dopant_A": 2.0, "nearest_vacancy_A": 5.8}, {"what": "anion vacancy", "bonded_sites": ["Hf", "Hf", "Zr"], "nearest_dopant_A": 3.4, "nearest_vacancy_A": 5.8}], "effective_polar_frequency_per_cm": 286, "ions'_part_of_the_permittivity_33": {"linear": 23.6, "between fields of ±1 MV/cm": 23.7}, "with_the_ions_clamped": {"e33_C_per_m2": 0.51, "C33_GPa": 429}, "ions'_part_of_e33_C_per_m2": {"linear": -1.15, "between strains of ±0.5%": -1.16}}}, "tetragonal (P4₂/nmc)": {"mean_static_permittivity": {"r²SCAN+rVV10": 30.8, "r²SCAN": 32.6, "PBEsol": 33.1, "LDA": 30.6, "HSE06": 31.1}, "static_permittivity's_principal_values": {"r²SCAN+rVV10": [24.9, 32.3, 35.0], "r²SCAN": [25.2, 35.2, 37.5], "PBEsol": [26.9, 34.2, 38.2], "LDA": [25.9, 31.2, 34.7], "HSE06": [24.8, 33.2, 35.3]}, "mean_optical_permittivity": {"r²SCAN+rVV10": 4.82, "r²SCAN": 4.79, "PBEsol": 5.24, "LDA": 5.26, "HSE06": 4.48}, "Hill_bulk_and_shear_moduli_GPa": {"r²SCAN+rVV10": [206, 60]}, "gap_eV": {"r²SCAN+rVV10": 4.37, "r²SCAN": 4.4, "PBEsol": 3.88, "LDA": 3.85, "HSE06": 5.66}, "lattice_constants_A": {"r²SCAN+rVV10": [5.111, 5.095, 5.121], "r²SCAN": [5.124, 5.109, 5.139], "PBEsol": [5.103, 5.089, 5.111], "LDA": [5.058, 5.045, 5.062], "HSE06": [5.118, 5.103, 5.128]}, "share_of_Hf_and_Zr_with_eight_bonds_of_those_that_vacancies_allow": {"r²SCAN+rVV10": 0.81, "r²SCAN": 0.81, "PBEsol": 0.76, "LDA": 0.86, "HSE06": 0.81}, "what_explains_them_in_r²SCAN+rVV10": {"volume_per_cation_site_A3": 33.34, "density_g_per_cm3": 8.511, "by_element": {"Lu": {"coordination": 7.4, "bond_A": 2.279, "bader_charge_e": 2.23, "mean_born_charge_e": 3.92, "shift_against_O_pm_per_MV_per_cm": 0.61}, "Hf": {"coordination": 6.7, "bond_A": 2.138, "bader_charge_e": 2.73, "mean_born_charge_e": 5.24, "shift_against_O_pm_per_MV_per_cm": 0.79}, "Zr": {"coordination": 6.9, "bond_A": 2.16, "bader_charge_e": 2.7, "mean_born_charge_e": 5.37, "shift_against_O_pm_per_MV_per_cm": 0.8}, "O": {"coordination": 3.5, "bond_A": 2.163, "bader_charge_e": -1.37, "mean_born_charge_e": -2.65}}, "largest_shear_stress_that_the_held_shape_leaves_GPa": 0.8, "anions'_mean_tetragonal_shift_along_a_b_c_A": [0.09, 0.03, 0.15], "vacancies'_and_guest_anions'_sites": [{"what": "anion vacancy", "bonded_sites": ["Hf", "Hf", "Lu", "Zr"], "nearest_dopant_A": 2.1, "nearest_vacancy_A": 5.7}, {"what": "anion vacancy", "bonded_sites": ["Hf", "Hf", "Zr", "Zr"], "nearest_dopant_A": 4.2, "nearest_vacancy_A": 5.7}], "effective_polar_frequency_per_cm": 250, "ions'_part_of_the_permittivity_33": {"linear": 20.2, "between fields of ±1 MV/cm": 20.2}}}, "monoclinic (P2₁/c)": {"mean_static_permittivity": {"r²SCAN+rVV10": 17.4, "r²SCAN": 17.9, "PBEsol": 18.4, "LDA": 17.4, "HSE06": 17.3}, "static_permittivity's_principal_values": {"r²SCAN+rVV10": [14.9, 18.0, 19.5], "r²SCAN": [15.3, 18.4, 19.9], "PBEsol": [15.7, 18.9, 20.5], "LDA": [14.8, 17.9, 19.5], "HSE06": [14.9, 17.7, 19.2]}, "mean_optical_permittivity": {"r²SCAN+rVV10": 4.57, "r²SCAN": 4.54, "PBEsol": 4.95, "LDA": 4.97, "HSE06": 4.24}, "Hill_bulk_and_shear_moduli_GPa": {"r²SCAN+rVV10": [197, 90]}, "gap_eV": {"r²SCAN+rVV10": 3.94, "r²SCAN": 4.03, "PBEsol": 3.57, "LDA": 3.5, "HSE06": 5.19}, "lattice_constants_A": {"r²SCAN+rVV10": [5.321, 5.165, 5.197], "r²SCAN": [5.341, 5.182, 5.204], "PBEsol": [5.315, 5.162, 5.193], "LDA": [5.265, 5.117, 5.156], "HSE06": [5.339, 5.186, 5.193]}, "what_explains_them_in_r²SCAN+rVV10": {"angles_deg": [90.0, 90.0, 99.3], "volume_per_cation_site_A3": 35.24, "density_g_per_cm3": 8.052, "by_element": {"Lu": {"coordination": 6.5, "bond_A": 2.221, "bader_charge_e": 2.21, "mean_born_charge_e": 3.81, "shift_against_O_pm_per_MV_per_cm": 0.5}, "Hf": {"coordination": 6.5, "bond_A": 2.117, "bader_charge_e": 2.71, "mean_born_charge_e": 5.1, "shift_against_O_pm_per_MV_per_cm": 0.53}, "Zr": {"coordination": 6.6, "bond_A": 2.136, "bader_charge_e": 2.67, "mean_born_charge_e": 5.17, "shift_against_O_pm_per_MV_per_cm": 0.52}, "O": {"coordination": 3.4, "bond_A": 2.137, "bader_charge_e": -1.36, "mean_born_charge_e": -2.57}}, "largest_shear_stress_that_the_held_shape_leaves_GPa": 0.9, "vacancies'_and_guest_anions'_sites": [{"what": "anion vacancy", "bonded_sites": ["Hf", "Lu", "Zr"], "nearest_dopant_A": 2.0, "nearest_vacancy_A": 5.6}, {"what": "anion vacancy", "bonded_sites": ["Hf", "Hf", "Zr"], "nearest_dopant_A": 3.6, "nearest_vacancy_A": 5.6}], "effective_polar_frequency_per_cm": 344, "ions'_part_of_the_permittivity_33": {"linear": 13.3, "between fields of ±1 MV/cm": 13.3}}}}, "changes": {"from": "Hf0.5Zr0.5O2, stress-free", "the polar phase's mean static permittivity": {"r²SCAN+rVV10": 1.2, "r²SCAN": 1.1, "PBEsol": 1.6, "LDA": 2.2, "HSE06": 1.3, "methods_agree_on_the_sign": "yes"}, "the polar phase's e33, in C/m²": {"r²SCAN+rVV10": 0.87, "r²SCAN": 0.9, "PBEsol": 0.89, "LDA": 0.9, "HSE06": 0.97, "methods_agree_on_the_sign": "yes"}, "the polar phase's d33 with its plane clamped, in pm/V": {"r²SCAN+rVV10": 2.35, "r²SCAN": 2.41, "PBEsol": 2.49, "LDA": 2.53, "HSE06": 2.55, "methods_agree_on_the_sign": "yes"}, "the tetragonal phase's mean static permittivity": {"r²SCAN+rVV10": -29.4, "r²SCAN": -44.7, "PBEsol": -30.3, "LDA": -15.6, "HSE06": -31.8, "methods_agree_on_the_sign": "yes"}, "the monoclinic phase's mean static permittivity": {"r²SCAN+rVV10": -1.1, "r²SCAN": -0.9, "PBEsol": -1.0, "LDA": -1.1, "HSE06": -0.8, "methods_agree_on_the_sign": "yes"}}, "r²SCAN+rVV10_structure_of_the_polar_phase": {"cell_A": [[10.485, 0.0, 0.0], [0.0, 10.134, 0.0], [0.0, 0.0, 10.223]], "fractional_positions": {"Lu": "0.9847 0.9946 0.0017; 0.7635 0.4790 0.7282; 0.4966 0.4868 0.5005; 0.5145 0.2580 0.2504", "Hf": "0.9827 0.9897 0.5068; 0.0181 0.7587 0.2499; 0.9921 0.4950 0.4948; 0.0163 0.2578 0.7520; 0.7344 0.7551 0.5021; 0.7592 0.2535 0.4845; 0.4956 0.7630 0.7410; 0.5110 0.7515 0.2429; 0.4830 0.4926 0.0072; 0.5092 0.2648 0.7673; 0.2608 0.9921 0.2461; 0.2329 0.7588 0.9996; 0.2307 0.7568 0.5023; 0.2315 0.2633 0.0056", "Zr": "0.0141 0.7570 0.7556; 0.9805 0.4937 0.9966; 0.0193 0.2597 0.2487; 0.7641 0.9894 0.7526; 0.7626 0.9917 0.2606; 0.7414 0.7680 0.0169; 0.7666 0.4924 0.2508; 0.7363 0.2596 0.0005; 0.4829 0.9936 0.9987; 0.4796 0.9827 0.4789; 0.2606 0.9968 0.7499; 0.2690 0.4933 0.7509; 0.2675 0.4907 0.2537; 0.2387 0.2603 0.5031", "O": "0.8600 0.8546 0.8789; 0.8803 0.8498 0.6279; 0.8647 0.8581 0.3822; 0.8782 0.8557 0.1374; 0.9126 0.5995 0.8231; 0.8251 0.5858 0.5491; 0.9376 0.5919 0.3149; 0.8147 0.5940 0.0698; 0.8686 0.3488 0.8708; 0.8961 0.3541 0.6159; 0.8771 0.3601 0.3685; 0.8849 0.3610 0.1218; 0.9284 0.0925 0.8170; 0.8160 0.0881 0.5816; 0.9180 0.1052 0.3437; 0.8145 0.1029 0.0963; 0.6141 0.8578 0.8710; 0.6242 0.9015 0.6187; 0.6114 0.8729 0.3721; 0.6322 0.9006 0.1264; 0.6045 0.6386 0.6266; 0.6789 0.6527 0.3300; 0.5733 0.6589 0.0722; 0.6127 0.4011 0.8724; 0.6347 0.3279 0.6200; 0.6375 0.3863 0.3742; 0.6351 0.3967 0.1205; 0.6732 0.1483 0.8275; 0.6550 0.1257 0.3720; 0.5670 0.1589 0.0637; 0.3584 0.8597 0.8703; 0.3780 0.8601 0.6171; 0.3617 0.8517 0.3721; 0.3840 0.8560 0.1213; 0.4374 0.5987 0.8348; 0.3312 0.6067 0.5865; 0.4334 0.5907 0.3196; 0.3198 0.5968 0.0766; 0.3667 0.3599 0.8811; 0.3872 0.3563 0.6355; 0.3665 0.3564 0.3805; 0.3772 0.3594 0.1250; 0.4330 0.0888 0.8201; 0.3445 0.1035 0.5743; 0.4239 0.0797 0.3150; 0.3163 0.0909 0.0690; 0.1169 0.8913 0.8716; 0.1327 0.8944 0.6231; 0.1114 0.8966 0.3754; 0.1366 0.8874 0.1268; 0.1779 0.6537 0.8273; 0.0717 0.6571 0.5772; 0.1814 0.6582 0.3290; 0.0647 0.6620 0.0703; 0.1155 0.3939 0.8751; 0.1395 0.3961 0.6244; 0.1208 0.3926 0.3748; 0.1324 0.4008 0.1256; 0.1831 0.1616 0.8267; 0.0767 0.1518 0.5794; 0.1797 0.1556 0.3261; 0.0735 0.1652 0.0799"}}, "notes_on_the_results": {"doubts": ["The methods disagree widely on the polar phase's e33, in C/m²: from -0.71 to -0.38.", "In PBEsol the tetragonal cell has distorted with the cell's own period, and only 76% of the Hf and Zr that could have eight bonds keep them. That can halve its permittivity."]}, "run_times": ["one phase's search with PET-MAD, and its r²SCAN+rVV10 relaxations in our DFT code, 2 runs (94 atoms): 1,339 to 1,536 s each on 4 vCPUs (AMD EPYC).", "one phase's search with PET-MAD, and its r²SCAN+rVV10 relaxations in our DFT code, 4 runs (94 atoms): 823 to 2,593 s each on 8 vCPUs (AMD EPYC).", "r²SCAN+rVV10 relaxations and responses to fields and strains, for 3 phases, in our DFT code (94 atoms): 2,670 s on 16 vCPUs (AMD EPYC).", "the phases relaxed again in r²SCAN, in our DFT code, with steps from PET-MAD (94 atoms): 104 s on 8 vCPUs (AMD EPYC).", "r²SCAN relaxations and responses to fields and strains, for 3 phases, in our DFT code (94 atoms): 1,400 s on 16 vCPUs (AMD EPYC).", "the phases relaxed again in PBEsol, in our DFT code, with steps from PET-MAD (94 atoms): 106 s on 8 vCPUs (AMD EPYC).", "PBEsol relaxations and responses to fields and strains, for 3 phases, in our DFT code (94 atoms): 1,150 s on 16 vCPUs (AMD EPYC).", "the phases relaxed again in LDA, in our DFT code, with steps from PET-MAD (94 atoms): 140 s on 8 vCPUs (AMD EPYC).", "LDA relaxations and responses to fields and strains, for 3 phases, in our DFT code (94 atoms): 854 s on 16 vCPUs (AMD EPYC).", "HSE06 relaxations and responses to fields and strains, for 3 phases, in our DFT code (94 atoms): 494 s on one H200."]}